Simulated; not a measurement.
{"formula": "NaSnP", "space_group": "P6_3mc", "property": "phonon spectrum", "method": {"name": "harmonic phonons by finite displacements in r²SCAN+rVV10", "program": "The DFT code for the forces and phonopy 4.13 for the interpolation, with our own scripts for the force constants and sums", "known_error": "In our tests of r²SCAN on insulators without moments, the highest optical frequency at Γ, without any longitudinal shift, was typically 1.3% from the measured one (91 crystals) and the entropy at 298 K 1.2% (62), with nine in ten within about 6 and 4%, but one soft polar mode was 30% too low."}, "notes": ["The force constants are from frozen waves at 4 distinct wavevectors, on a superlattice that is at least 7 Å across.", "The LO–TO splitting is from Born charges and ε∞ found by perturbation theory with r²SCAN.", "The sums over the modes are given whether or not the crystal survives to each temperature, and leave out anharmonicity and thermal expansion.", "An instability between the calculated wavevectors could be missed, as could a weak one to a uniform strain.", "The Debye temperature is that of a Debye spectrum with the same mean frequency, and can lie far from the usual one, which rests on the sound waves.", "The dispersion's lines are in the reciprocal axes of the conventional cell, and run from Γ up to the wave that doubles the primitive cell. A point with * is interpolated, which is least sure for the lowest branches, and can make a real mode imaginary. At ζ = 0 the longitudinal modes have their shift for that direction. On a superlattice under 10 Å across, a low mode with * can be off by half or more, as one was in our test of HfVGe.", "The values leave out spin–orbit coupling."], "caution": "Some of these results are doubtful; see the notes after them.", "values": {"has_imaginary_modes": false, "highest_frequency_cm-1": 326, "optical_frequencies_at_gamma_cm-1": [40, 40, 69, 106, 106, 113, 113, 164, 184, 272, 272, 273, 273, 313, 326], "frequencies_at_zone_boundary_cm-1": {"A": [27, 27, 27, 27, 47, 47, 109, 109, 109, 109, 192, 192, 272, 272, 272, 272, 326, 326], "M": [63, 67, 69, 80, 99, 100, 114, 121, 142, 146, 157, 168, 270, 270, 276, 277, 311, 316], "L": [65, 65, 75, 75, 102, 102, 117, 117, 143, 143, 162, 162, 270, 270, 277, 277, 314, 314]}, "dispersion_cm-1": {"(ζ, 0, 0)": {"ζ = 0": [0, 0, 0, 40, 40, 69, 106, 106, 113, 120, 164, 184, 272, 273, 273, 307, 313, 326], "ζ = 1/8*": [24, 26, 46, 49, 59, 60, 106, 113, 119, 125, 161, 173, 271, 273, 285, 306, 310, 317], "ζ = 1/4*": [47, 47, 51, 57, 81, 90, 109, 116, 132, 142, 155, 162, 271, 272, 292, 295, 305, 314], "ζ = 3/8*": [56, 59, 64, 73, 94, 104, 112, 119, 140, 147, 157, 162, 270, 271, 281, 283, 310, 315], "ζ = 1/2": [63, 67, 69, 80, 99, 100, 114, 121, 142, 146, 157, 168, 270, 270, 276, 277, 311, 316]}, "(ζ, ζ, 0)": {"ζ = 0": [0, 0, 0, 40, 40, 69, 106, 106, 113, 120, 164, 184, 272, 273, 273, 307, 313, 326], "ζ = 1/6*": [45, 54, 63, 73, 83, 86, 115, 118, 138, 143, 151, 160, 272, 272, 294, 295, 301, 309], "ζ = 1/4*": [50, 69, 85, 85, 95, 97, 123, 131, 143, 146, 151, 155, 274, 275, 285, 287, 300, 304], "ζ = 1/3*": [62, 62, 81, 91, 104, 104, 133, 138, 138, 149, 149, 151, 277, 277, 290, 290, 292, 293], "ζ = 1/2": [63, 67, 69, 80, 99, 100, 114, 121, 142, 146, 157, 168, 270, 270, 276, 277, 311, 316]}, "(0, 0, ζ)": {"ζ = 0": [0, 0, 0, 40, 40, 69, 106, 106, 113, 113, 184, 200, 272, 272, 273, 273, 325, 326], "ζ = 1/8*": [7, 7, 13, 39, 39, 68, 106, 106, 112, 112, 185, 199, 272, 272, 273, 273, 325, 326], "ζ = 1/4*": [14, 14, 25, 36, 36, 63, 107, 107, 112, 112, 187, 198, 272, 272, 273, 273, 325, 326], "ζ = 3/8*": [21, 21, 32, 32, 36, 56, 108, 108, 111, 111, 189, 195, 272, 272, 272, 272, 325, 326], "ζ = 1/2": [27, 27, 27, 27, 47, 47, 109, 109, 109, 109, 192, 192, 272, 272, 272, 272, 326, 326]}}, "density_of_states": {"bin_width_cm-1": 20, "percent_of_modes": [0, 2, 9, 11, 10, 9, 7, 16, 3, 0, 0, 0, 0, 13, 9, 10, 0]}, "mean_frequency_cm-1": 166, "mean_frequency_by_element_cm-1": {"Na": 134, "Sn": 110, "P": 254}, "debye_temperature_of_the_mean_frequency_K": 319, "widest_gap_cm-1": 70, "branch_groups": [{"branches": 12, "range_cm-1": [0, 200], "kinetic_energy_percent": {"Na": 49, "Sn": 43}}, {"branches": 6, "range_cm-1": [270, 326], "kinetic_energy_percent": {"P": 84, "Sn": 15}}], "zero_point_energy_meV_per_atom": 30.9, "vibrational_free_energy_meV_per_atom": {"50 K": 30, "100 K": 25, "200 K": 4, "298 K": -28, "600 K": -169, "1000 K": -415}, "vibrational_entropy_J_per_K_mol_atoms": {"50 K": 5.0, "100 K": 13.5, "200 K": 26.8, "298 K": 35.8, "600 K": 52.6, "1000 K": 65.2}, "isochoric_heat_capacity_J_per_K_mol_atoms": {"50 K": 8.7, "100 K": 15.9, "200 K": 21.6, "298 K": 23.3, "600 K": 24.5, "1000 K": 24.8}, "isochoric_specific_heat_at_298_K_J_per_g_K": 0.405, "mean_on_site_force_constant_N_per_m": {"Na": 26, "Sn": 129, "P": 130}, "rms_displacement_along_one_axis_at_298_K_Å": {"Na": 0.158, "Sn": 0.117, "P": 0.119}, "rms_displacement_along_one_axis_at_0_K_Å": {"Na": 0.077, "Sn": 0.043, "P": 0.055}, "rms_displacement_by_axis_at_298_K_Å": {"Na": {"c": 0.147, "perpendicular to c": 0.164}, "Sn": {"c": 0.118, "perpendicular to c": 0.116}, "P": {"c": 0.135, "perpendicular to c": 0.11}}}, "structure": {"cell": {"a": 3.887, "c": 11.529}, "sites": [["Na", "2b", "1/3", "2/3", 0], ["Sn", "2a", 0, 0, 0.2215], ["P", "2b", "1/3", "2/3", 0.3353]], "relaxed_in": "r²SCAN+rVV10", "starting_structure": "a calculated one from the Materials Project"}, "ground_state": {"method": "r²SCAN+rVV10", "program": "dft", "energy_above_hull_meV_per_atom": 0, "magnetic_order": "none"}, "notes_on_the_results": {"notes": ["The optical frequencies at Γ are without the shift of the longitudinal modes, which takes none above the highest.", "The zone's boundary is listed only where a wave doubles the cell. The softest mode there has 72% of its kinetic energy on Sn, 18% on P and 10% on Na, and moves the atoms mostly perpendicular to c.", "The displacements are rough, since they rest on long waves that slide layers, chains or molecules past one another.", "The remaining notes are on the crystal's structure and ground state.", "At its size, the gap in r²SCAN+rVV10 is typically 20 to 40% too narrow, by our tests, and can be under half the real one."]}, "run_times": {"this_property": ["r²SCAN+rVV10 single point (6 atoms, 432 k-points): 11 s on 4 vCPUs (AMD EPYC).", "r²SCAN+rVV10 single point, 22 runs: from 9 s (6 atoms, 432 k-points) to 24 s (12 atoms, 216 k-points) on 16 vCPUs (AMD EPYC), summing to 5.5 min.", "r²SCAN DFPT permittivity and Born charges with their ground state (6 atoms, 147 k-points, 243-point k-mesh for the density and further k-points of its own for the field's response): 42 s on 4 vCPUs (AMD EPYC).", "phonopy, phonon spectrum and thermal properties from given force constants (6 atoms): 2 s on 4 vCPUs (Intel Xeon).", "phonopy, phonon density of states from given force constants (6 atoms): 1 s on 4 vCPUs (Intel Xeon).", "phonopy, phonon dispersion from given force constants (6 atoms): 1 s on 4 vCPUs (Intel Xeon).", "Together these used 93 vCPU-minutes."]}}